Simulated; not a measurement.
{"formula": "SnTaV2O8", "space_group": "Cmmm", "property": "electric field gradients and quadrupole couplings", "method": {"name": "r²SCAN+U (U = 1 eV on V)", "program": "dft", "known_error": "In our tests on 74 crystals, none a known magnet or with a U, 83 quadrupole couplings lay typically 10% from the measured ones, but small ones can be far off, and in four salts with nearly degenerate d orbitals Fe's Mössbauer splittings were mostly 1.6 to 3 times too large."}, "notes": ["The gradients are for atoms at rest. Vzz is the tensor's principal value of largest size. A coupling is the size of eQVzz/h, for the isotope's tabulated quadrupole moment Q (Stone, IAEA, INDC(NDS)-0833, 2021). A site's number counts its element's sites in the structure's order.", "Spin–orbit coupling is left out, which can move the gradients at and beside Sn and Ta. In our tests it moved some heavy elements' by next to nothing, and Bi's in Bi₂Se₃ by over half.", "The gradients are those of the magnetic state, whose order, uneven filling of the orbitals or slight distortion can give a site a gradient or an asymmetry that the structure's symmetry forbids. Where it makes a site's atoms differ, the largest is given. An NQR line leaves out the hyperfine field of that order, which would split it.", "The remaining notes are on the crystal's structure and ground state.", "r²SCAN+U can choose the wrong magnetic order, or give one to a crystal that really has none."], "caution": "Some of these results are doubtful; see the notes after them.", "values": {"sites": {"Sn": {"Vzz_1e21_V_per_m2": -9.4, "asymmetry": 0.78}, "Ta": {"Vzz_1e21_V_per_m2": 18.5, "asymmetry": 0.51, "isotope": "181Ta", "quadrupole_coupling_size_MHz": 1414, "highest_NQR_line_MHz": 295}, "V": {"Vzz_1e21_V_per_m2": -8.02, "asymmetry": 0.62, "Vzz_axis": "along c", "isotope": "51V", "quadrupole_coupling_size_MHz": 10.1, "highest_NQR_line_MHz": 2.08}, "O1": {"Vzz_1e21_V_per_m2": 5.35, "asymmetry": 0.52, "isotope": "17O", "quadrupole_coupling_size_MHz": 3.31, "highest_NQR_line_MHz": 0.947}, "O2": {"Vzz_1e21_V_per_m2": -2.02, "asymmetry": 0.65, "isotope": "17O", "quadrupole_coupling_size_MHz": 1.25, "highest_NQR_line_MHz": 0.35}, "O3": {"Vzz_1e21_V_per_m2": -4.75, "asymmetry": 1.0, "isotope": "17O", "quadrupole_coupling_size_MHz": 2.94, "highest_NQR_line_MHz": 0.778}}}, "structure": {"cell": {"a": 6.481, "b": 6.553, "c": 6.221}, "sites": [["Sn", "2a", 0, 0, 0], ["Ta", "2d", 0, 0, 0.5], ["V", "4l", 0, 0.5, 0.2495], ["O", "4g", 0.3128, 0, 0], ["O", "4h", 0.3048, 0, 0.5], ["O", "8n", 0, 0.2011, 0.2598]], "relaxed_in": "r²SCAN+U (U = 1 eV on V)", "starting_structure": "a calculated one from the Alexandria database"}, "ground_state": {"method": "r²SCAN+U", "program": "dft", "energy_above_hull_meV_per_atom": 49, "magnetic_order": "ferromagnetic"}, "notes_on_the_results": {"notes": ["By Löwdin's projections, V's d orbitals hold 3.14 electrons, and dxy + dx²−y² − (dxz + dyz)/2 − dz² is −0.38, with z along the axis of Vzz. These counts move charge from anions to cations, so they compare only between sites with like neighbours, and to about 0.03 electron. A positive imbalance makes Vzz more positive, but uneven p orbitals, which aren't counted, often outweigh it.", "At Sn, Ta, O1, O2 and O3, a coarser mesh of k-points may change the gradient by up to a quarter, or by 0.04 × 10²¹ V/m² where it is small.", "Where the asymmetry is near 1, Vzz's sign and axis say little.", "The remaining notes are on the crystal's structure and ground state.", "The electrons with a U may settle in several states, and this is the lowest that a search found in this cell.", "The crystal comes out as a metal with its U, which suits insulators: a U favours moments, and an order of charges or orbitals that would open a gap can be missed."]}, "run_times": {"this_property": ["r²SCAN+U single point with electric field gradients, 2 runs (12 atoms, spin-polarised): 32 s (640 k-points) and 43 s (1,372 k-points) on 16 vCPUs (AMD EPYC).", "r²SCAN+U single point (12 atoms, 768 k-points, spin-polarised): 35 s on 16 vCPUs (AMD EPYC).", "Together these used 29 vCPU-minutes."]}}